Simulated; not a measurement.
{"formula": "BaB5O7F3", "space_group": "Cmc2_1", "property": "relaxed structure and formation energy", "method": {"name": "r²SCAN", "program": "dft", "known_error": "On oxides and halides in our tests, it missed measured formation enthalpies by 0.07 eV per atom and volumes by 1% on average. Its competing phases and elements may have used any of our builds. Put on one zero, their energies agreed within 0.13 meV per atom in nine of ten, but about one magnetic run in fifty ended in another state."}, "notes": ["A learned potential took the relaxation's first steps, and DFT finished it. No distortion of lower symmetry was looked for, except any that an order of spins or orbitals brings, so the crystal may be unstable against one.", "The hull is built from a list of measured and predicted phases of these elements, in the same method. Most of those were relaxed by a learned potential and then loosely by DFT, which in a few left the potential's cell as it was.", "A label such as B1 counts that element's sites, in the structure's order.", "The formation energy is relative to bcc Ba, α-rhombohedral B, O₂ molecules and F₂ molecules.", "Our list of phases has no other structure of this formula, so none was compared.", "The gap in r²SCAN is typically 20 to 30% too narrow, by our tests."], "values": {"formation_energy_eV_per_atom": -2.936, "energy_above_hull_meV_per_atom": 2, "cohesive_energy_eV_per_atom": 6.41, "band_gap_eV": 7.28, "gap_is_direct": true, "least_direct_gap_eV": 7.28, "density_g_per_cm3": 3.15, "volume_Å3_per_atom": 11.89, "magnetic_order": "none", "dimensions_of_bonding": 3, "is_polar": true, "nearest_neighbours_Å": {"B–O": 1.35, "B–F": 1.41, "Ba–F": 2.62}, "neighbours": {"Ba": "3 F (1 at 2.62 and 2 at 2.75 Å) and 6 O (2 at 2.70, 2 at 2.72 and 2 at 2.73 Å)", "B1 and B2": "1 F at 1.41 to 1.42 Å and 3 O at 1.44 to 1.56 Å", "B3": "3 O (1 at 1.35 and 2 at 1.37 Å)", "O1": "3 B (1 at 1.52 and 2 at 1.56 Å)", "O2, O3 and O4": "2 B at 1.35 to 1.45 Å (123 to 130° apart) and 1 Ba at 2.70 to 2.73 Å", "F1 and F2": "1 B at 1.41 to 1.42 Å and 1 Ba at 2.62 to 2.75 Å"}, "lowest_mixture_of_other_formulas": [{"formula": "BaB4O6F2", "space_group": "P2_1/c", "share_of_atoms": 0.677, "formation_energy_eV_per_atom": -2.963, "structure_is_from": "OQMD"}, {"formula": "B2O3", "space_group": "P3_121", "share_of_atoms": 0.208, "formation_energy_eV_per_atom": -2.544, "structure_is_from": "the Materials Project"}, {"formula": "Ba(BF4)2", "space_group": "C2/m", "share_of_atoms": 0.115, "formation_energy_eV_per_atom": -3.502, "structure_is_from": "the Materials Project"}], "energy_above_that_mixture_meV_per_atom": 2}, "structure": {"cell": {"a": 10.194, "b": 9.026, "c": 8.27}, "sites": [["Ba", "4a", 0, 0.2527, 0], ["B", "4a", 0, 0.327, 0.3905], ["B", "8b", 0.1356, 0.1524, 0.5814], ["B", "8b", 0.2294, 0.2633, 0.3262], ["O", "4a", 0, 0.1995, 0.5112], ["O", "8b", 0.1129, 0.3245, 0.2845], ["O", "8b", 0.1579, 0.2224, 0.7368], ["O", "8b", 0.2388, 0.1867, 0.4683], ["F", "4a", 0, 0.4579, 0.4841], ["F", "8b", 0.1301, -0.0032, 0.6017]], "relaxed_in": "r²SCAN", "before_relaxation": {"source": "a guess, made by putting other elements into another crystal's structure, and relaxing or resizing it with learned potentials", "space_group": "Cmc2_1", "cell": {"a": 10.276, "b": 9.111, "c": 8.315}, "sites": [["Ba", "4a", 0, 0.2446, 0], ["B", "4a", 0, 0.3292, 0.3851], ["B", "8b", 0.1351, 0.159, 0.581], ["B", "8b", 0.2287, 0.2653, 0.3259], ["O", "4a", 0, 0.2099, 0.5137], ["O", "8b", 0.112, 0.32, 0.2796], ["O", "8b", 0.1585, 0.2218, 0.7385], ["O", "8b", 0.2382, 0.1964, 0.471], ["F", "4a", 0, 0.4656, 0.466], ["F", "8b", 0.1281, 0.0043, 0.5942]]}}, "notes_on_the_results": {"notes": ["Through its 6 O and 3 F, Ba shares edges with 3 B, and corners with 9 B. Through its 3 O and 1 F, B1 shares an edge with 1 Ba, and corners with 1 Ba and 4 B (B–O–B 117 to 123°). Through its 3 O and 1 F, B2 shares corners with 3 Ba and 4 B (B–O–B 117 to 130°). Through its 3 O, B3 shares an edge with 1 Ba, and corners with 1 Ba and 3 B (B–O–B 123 to 130°).", "The relaxed crystal is itself among the listed phases, one built by analogy with a form of SrB₅O₇F₃.", "No moments survive from a start with parallel spins.", "The band gap is direct, at Γ."]}, "run_times": {"relaxation_and_ground_state": ["The learned potential PET-MAD, first guess at the structure, which DFT may not use (32 atoms): 30 s on 4 vCPUs (AMD EPYC).", "r²SCAN single point (32 atoms, 32 k-points, spin-polarised): 34 s on 4 vCPUs (AMD EPYC).", "r²SCAN single point (32 atoms, 108 k-points): 16 s on 16 vCPUs (AMD EPYC).", "r²SCAN relaxation (32 atoms, 32 k-points, 7 steps): 16 s on 16 vCPUs (AMD EPYC).", "r²SCAN single point with band energies (32 atoms, 32 k-points, bands at 45 k-points): 20 s on 16 vCPUs (AMD EPYC).", "r²SCAN single point with band energies (32 atoms, 32 k-points, bands at 4 k-points): 19 s on 4 vCPUs (AMD EPYC).", "Together these used 19 vCPU-minutes."]}}